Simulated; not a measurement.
{"fragment": "SiH2I", "formula": "SiH2I", "covered_by": "I*, 7 in the cell, or 6.3 a nm²", "face": "CoSi₂(111)", "about": "Part of a network of reactions for the thermal atomic layer deposition of CoSi2 on itself. The slab was cut from the crystal at rev-vdW-DF2's lattice (a = 5.349 Å), and is 10.7 Å thick, with its lowest 50% of atoms held and Si outermost. In rev-vdW-DF2 it had the lowest surface energy of 18 endings of 9 low-index faces that aren't polar, each in its smallest cell, at chemical potentials midway between those of the film's equilibria with its two neighbouring solids. In rev-vdW-DF2's tests of this slab with Cl, CO and an adatom, a finer k-mesh than the energies' moved an energy of adsorption by up to 0.02 eV (1.6%), a wider cell (where the site was the same) by 0.01 eV (1.2%), and more held layers by 0.09 eV (7.5%), where the percentages are of those energies' mean size.", "method": "Plane-wave PAW DFT in our DFT code. rev-vdW-DF2 made the structures and vibrations, from starts that learned potentials proposed, and r²SCAN+rVV10, optB88-vdW and RPBE are single points on those structures. optB88-vdW is close kin to rev-vdW-DF2, so their agreement shows little. RPBE has no dispersion, so it binds large fragments too weakly, to the slab and to each other. A star marks what is adsorbed. Energies are electronic, with no zero-point energy unless they say so. PET-MAD ran with D3 dispersion. The slab is Co36Si72, with its lowest 54 atoms held, in a cell of 1.12 nm² by 27.5 Å, with a dipole correction. Its k-mesh is 2×2 shifted for structures and 3×3 shifted for energies, which are extrapolated from a Gaussian smearing of 0.2 eV. Each energy had a search for lower electronic states. rev-vdW-DF2's also tested for a magnet, and the other methods have spin only where it found one. In a bond or a structure the slab's atoms are marked (s) and the layer's (l), and z is from the slab's highest atom under the layer alone. Atoms count as bonded within 1.22 times the sum of their covalent radii plus 0.1 Å, and hollows of different stacking aren't told apart. Wavenumbers are with the slab held still, so by the reduced mass the stretch of a bond to one of its atoms is too low, by up to about half where that atom is much the lighter. The layer is held still too, so the stretch of a heavy atom's bond to one of its light atoms can be several times too low. The layer's copies are spectators, and whatever the equation names is added to them. Every structure has that same count, which stay whole on the slab but are arranged anew, and its energy is taken against the layer alone, as its own search arranged it, which needn't be the lowest way. What is added can squeeze the spectators into the rest of a small cell, which can cost more than on a wide face at this coverage. Only a metal atom that is added, bare or in a complex, may bond to spectators, and not if one of its ligands is their like. Any other bond to one counts as another species, and so as another step. Whether such a layer would form, or last at a process's temperature, isn't tested here.", "the_layer_alone_in_rev-vdW-DF2": {"copies_by_their_bonds": {"I to 1 Co and 1 Si": 7}}, "known_errors": ["Against 9 binding energies of H, O and small molecules on Ru, Rh and Ir, derived from measurements, the mean absolute error was 0.33 eV (29% of the mean size) in rev-vdW-DF2, 0.49 (43%) in r²SCAN+rVV10, 0.33 (29%) in optB88-vdW and 0.29 (25%) in RPBE. In rev-vdW-DF2, all of them were too strong. RPBE's error is mostly that of NH₃ and two alkanes, which it binds too weakly or not at all. In rev-vdW-DF2, 7 differences between them of over 0.2 eV (0.61 on average) were 25% off, and 100% had the right sign. So rev-vdW-DF2 missed our pass mark (0.2 eV and 25%, with differences under 50% off and 85% right in sign). Trends between faces are barely tested. No measured case had a halogen, a precursor or a large ligand, or was on Mo or a compound.", "That check is of clean faces. Among spectators only two values were checked, water's binding among O on Ru and CO's barrier to burning among O on Rh (with 0.44 of a layer, against the measured 0.5), and the mean absolute error was 0.18 eV (20% of the mean size) in rev-vdW-DF2, 0.33 (37%) in r²SCAN+rVV10, 0.18 (21%) in optB88-vdW and 0.27 (30%) in RPBE. These are too few for a pass.", "A lower arrangement may exist. A fragment that is no step's reactant has seldom had such a start.", "Of 161 random states and tops on covered faces, a search twice as long from another seed found one lower by over 0.1 eV for 29 (18%), by 1.12 eV at most, and only a higher one for 25. It found one for 1 of the 2 that had none.", "In 14 random cases with no spin in the narrower cells, VASP's r²SCAN+rVV10 gave the saddles' heights over their two ends within 0.008 eV of this program's on average (1.0% of their mean size), and 0.04 eV at worst."], "search": "The learned potential PET-MAD relaxed 65 starts, and then 32 changes to the lowest. Some were set aside, as a spectator rose out of contact with the slab (14 starts); it broke up (3 starts); two spectators came within bonding distance (1 start); it bonded to a spectator (1 start). Another learned potential relaxed the lowest again. DFT relaxed 5 of the proposed structures.", "reaction": "SiH4(g) + HI(g) → SiH2I* + 1.5 H2(g)", "its_energy_eV": {"covered": {"rev-vdW-DF2": -1.01, "r²SCAN+rVV10": -1.24, "optB88-vdW": -0.89, "RPBE": 0.36, "range": "1.60 eV, 183% of their mean size (0.35 eV without RPBE)", "signs": "differ, but only by RPBE's"}, "clean": {"rev-vdW-DF2": -1.8, "r²SCAN+rVV10": -1.96, "optB88-vdW": -1.77, "RPBE": -1.09}}, "rise_from_the_clean_face_eV": {"rev-vdW-DF2": 0.79, "r²SCAN+rVV10": 0.72, "optB88-vdW": 0.88, "RPBE": 1.45, "range": "0.73 eV, 76% of their mean size (0.16 eV without RPBE)", "signs": "agree"}, "in_rev-vdW-DF2": {"bonded": "Si to 1 Co and 2 Si", "bonded_on_the_clean_face": "Si to 1 Co and 1 Si", "bonds_to_the_slab_Å": {"Si1–Co(s)": [2.29], "Si1–Si(s)": [2.88, 2.89]}, "own_bonds_Å": {"Si1–H2": 1.49, "Si1–H3": 1.5, "Si1–I4": 2.61}, "bader_charge_e": -0.07, "bader_charges_e": {"Si1": 1.69, "H2": -0.65, "H3": -0.65, "I4": -0.45}, "work_function_eV": {"the_layer_alone": 4.33, "with_it": 4.45}, "wavenumbers_cm-1": "36 65 73 194 247 279 456 646 705 907 2124 2162", "to_the_nearest_spectators_Å": ["H3–I(l) 2.88", "H2–I(l) 2.88", "Si1–I(l) 3.57"], "structure_Å": "Si1 0.00 0.00 1.95; H2 0.59 1.10 2.77; H3 0.59 -1.24 2.54; I4 -2.29 -0.14 3.20; Co(s) -0.02 0.22 -0.33; Si(s) -1.99 -0.81 0.04; Si(s) 1.87 -0.84 -0.09; I(l) 2.48 -3.35 2.03; I(l) 2.48 3.14 2.03; I(l) -1.29 3.32 2.04"}, "run_times": ["a search for a fragment's layers with the learned potential PET-MAD (119 atoms): 2,226 s on 16 vCPUs (AMD EPYC).", "anneals by molecular dynamics, and relaxations with a learned potential, and not DFT (115 atoms): 109 s on one shared H100.", "relaxations with a learned potential, and not DFT, 2 runs (115 to 119 atoms): 2 s each on one shared H100.", "rev-vdW-DF2 relaxation of a slab in our DFT code, 10 runs (115 to 119 atoms): 65 to 118 s each on 16 vCPUs (AMD EPYC).", "rev-vdW-DF2 single point on a slab in our DFT code, with a search for lower electronic states, 4 runs (115 to 119 atoms): 27 to 898 s each on 16 vCPUs (AMD EPYC, Intel Xeon).", "a search for a fragment's poses with the learned potential PET-MAD (112 atoms): 257 s on 16 vCPUs (AMD EPYC).", "a search for a fragment's poses among spectators with the learned potential PET-MAD (119 atoms): 477 s on 16 vCPUs (AMD EPYC).", "r²SCAN+rVV10 single point on a slab in our DFT code, with a search for lower electronic states, 2 runs (115 to 119 atoms): 135 to 247 s each on 16 vCPUs (AMD EPYC).", "optB88-vdW single point on a slab in our DFT code, with a search for lower electronic states, 2 runs (115 to 119 atoms): 56 to 77 s each on 16 vCPUs (AMD EPYC).", "RPBE single point on a slab in our DFT code, with a search for lower electronic states, 2 runs (115 to 119 atoms): 72 to 93 s each on 16 vCPUs (AMD EPYC, Intel Xeon).", "rev-vdW-DF2 force constants of an adsorbate by finite differences in our DFT code (119 atoms): 490 s on 16 vCPUs (AMD EPYC)."]}